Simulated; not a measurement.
{"formula": "Ca2Ru2Ga2C", "space_group": "C2/m", "property": "plasma frequency and Fermi velocity", "method": {"name": "r²SCAN", "program": "The DFT code and BoltzTraP2 26.3.1", "known_error": "In our tests on 28 metals, its plasma frequencies missed the measured ones by 13% in the median and were mostly too high, most of all in the magnets Fe and FeSn, at 1.7 and 2.6 times the measured."}, "notes": ["BoltzTraP2 interpolated the bands from 457 irreducible k-points. The sums over the Fermi surface are at 300 K, without spin–orbit coupling. The plasma frequency is Drude's, unscreened. All electrons are taken to have one mean free path λ, which isn't calculated. Correlations that make electrons heavier are left out."], "values": {"plasma_frequency_eV": 3.18, "rms_fermi_velocity_1e5_m_per_s": 3.49, "resistivity_times_mean_free_path_1e-16_ohm_m2": 18.2, "lowest_plasma_frequency_eV": 2.36, "highest_plasma_frequency_eV": 3.53, "resistivity_times_mean_free_path_along_best_axis_1e-16_ohm_m2": 14.7, "resistivity_times_mean_free_path_along_worst_axis_1e-16_ohm_m2": 30.3}, "structure": {"cell": {"a": 11.111, "b": 4.148, "c": 7.277, "beta": 129.81}, "sites": [["Ca", "4i", 0.4351, 0, 0.7045], ["Ru", "4i", 0.196, 0, 0.0865], ["Ga", "4i", 0.156, 0, 0.7066], ["C", "2a", 0, 0, 0]], "relaxed_in": "r²SCAN", "starting_structure": "a calculated one from the Alexandria database"}, "ground_state": {"method": "r²SCAN", "program": "dft", "energy_above_hull_meV_per_atom": 0, "magnetic_order": "none"}, "notes_on_the_results": {"notes": ["The plasma frequency is 3.53 eV at 20° from a, 3.49 along b and 2.36 at 20° from the normal to the ab plane, with a root mean square of 3.18. On their own k-mesh, these sums have 0.58 states per eV and atom at the Fermi level.", "The resistivity times λ is 14.7 × 10⁻¹⁶ Ω m² at 18° from the normal to the bc plane, 15.6 along b and 30.3 at 18° from c, with a harmonic mean of 18.2."]}, "run_times": {"this_property": ["r²SCAN single point with band energies, 3 runs (7 atoms, 360 k-points): from 8 s (bands at 163 k-points) to 12 s (bands at 457 k-points) on 16 vCPUs (AMD EPYC), summing to 31 s.", "BoltzTraP2, band interpolation and Boltzmann transport, 2 runs (7 atoms, 4 bands): 4 s (163 irreducible k-points) and 4 s (457 irreducible k-points) on 4 vCPUs (AMD EPYC).", "Together these used 8.8 vCPU-minutes."]}}